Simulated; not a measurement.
{"formula": "Cu2SbTe", "space_group": "P-6m2", "property": "plasma frequency and Fermi velocity", "method": {"name": "r²SCAN", "program": "The DFT code and BoltzTraP2 26.3.1", "known_error": "In our tests on 28 metals, its plasma frequencies missed the measured ones by 13% in the median and were mostly too high, most of all in the magnets Fe and FeSn, at 1.7 and 2.6 times the measured."}, "notes": ["BoltzTraP2 interpolated the bands from 520 irreducible k-points. The sums over the Fermi surface are at 300 K, without spin–orbit coupling. The plasma frequency is Drude's, unscreened. All electrons are taken to have one mean free path λ, which isn't calculated. Correlations that make electrons heavier are left out."], "structure": {"cell": {"a": 4.185, "c": 5.26}, "sites": [["Cu", "2g", 0, 0, 0.2422], ["Sb", "1c", "1/3", "2/3", 0], ["Te", "1f", "2/3", "1/3", 0.5]], "relaxed_in": "r²SCAN", "starting_structure": "a calculated one from the Alexandria database"}, "values": {"plasma_frequency_eV": 7.35, "rms_fermi_velocity_1e5_m_per_s": 9.95, "resistivity_times_mean_free_path_1e-16_ohm_m2": 9.38, "lowest_plasma_frequency_eV": 6.94, "highest_plasma_frequency_eV": 8.11, "resistivity_times_mean_free_path_along_best_axis_1e-16_ohm_m2": 7.95, "resistivity_times_mean_free_path_along_worst_axis_1e-16_ohm_m2": 10.3}, "ground_state": {"method": "r²SCAN", "program": "dft", "energy_above_hull_meV_per_atom": 103, "magnetic_order": "none"}, "notes_on_the_results": {"notes": ["The plasma frequency is 6.94 eV in the ab plane and 8.11 along c, with a root mean square of 7.35. On their own k-mesh, these sums have 0.42 states per eV and atom at the Fermi level.", "The resistivity times λ is 10.3 × 10⁻¹⁶ Ω m² in the ab plane and 7.95 along c, with a harmonic mean of 9.38."]}, "run_times": {"this_property": ["r²SCAN single point with band energies, 5 runs (4 atoms, 800 k-points): from 9 s (bands at 80 k-points) to 33 s (bands at 320 k-points) on 4 vCPUs, summing to 1.7 min.", "BoltzTraP2, band interpolation and Boltzmann transport, 3 runs (4 atoms): from 11 s (3 bands, 80 irreducible k-points) to 15 s (4 bands, 520 irreducible k-points) on 4 vCPUs (AMD EPYC), summing to 39 s.", "Together these used 9.3 vCPU-minutes."]}}